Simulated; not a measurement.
{"series": "The step along [010] on Ni(100)", "what_changes": "the terraces' width", "about": "These values are gathered from the members' own records, and the series may have further members that aren't given here. A pair of members is compared in the methods that have both. The methods disagree on it if two put it in opposite orders, each by more than any stated margin, and it's otherwise too close to tell if one is within that margin. Signs are counted likewise. A percentage is null where the mean size is within the margin. Agreement between methods doesn't show that they're right.", "quantities": [{"quantity": "the step's energy, in meV/Å", "methods_and_checks": ["Single points in VASP on PBEsol's structures, each stretched to the method's own bulk lattice, at 0 K and with no reconstruction. The slabs are about 18 Å thick, with 0.3 eV of smearing. The method missed our check against 13 measured step energies: r²SCAN+rVV10 was within 20% on Cu, Ag, Pt and Pb, but far off on TiN(111) and Nb(110). Its dipoles were 28% and 76% under two measured ones."], "members": [{"member": "5.2 Å, on (301)", "r²SCAN+rVV10": 109.1, "PBEsol": 116.2, "RPBE": 87.9, "LDA": 125.2}, {"member": "6.9 Å, on (401)", "r²SCAN+rVV10": 109.9, "PBEsol": 116.1, "RPBE": 88.4, "LDA": 124.2}, {"member": "8.7 Å, on (501)", "r²SCAN+rVV10": 108.3, "PBEsol": 116.2, "RPBE": 88.5, "LDA": 124.4}, {"member": "12.1 Å, on (701)", "r²SCAN+rVV10": 109.2, "PBEsol": 115.8, "RPBE": 88.0, "LDA": 123.9}], "agreement": {"margin": 3.0, "all methods": {"on_each_member's_sign": {"agree": 4, "disagree": 0}, "on_each_pair's_order": {"agree": 0, "disagree": 0, "too_close_to_tell": 6}}, "PBEsol against r²SCAN+rVV10": {"on_each_member's_sign": {"agree": 4, "disagree": 0}, "on_each_pair's_order": {"agree": 0, "disagree": 0, "too_close_to_tell": 6}, "mean_difference": 6.95, "mean_absolute_difference_as_percent_of_the_mean_size": 6.4, "mean_absolute_difference_in_changes_between_members_as_percent_of_their_mean_size": null}, "RPBE against r²SCAN+rVV10": {"on_each_member's_sign": {"agree": 4, "disagree": 0}, "on_each_pair's_order": {"agree": 0, "disagree": 0, "too_close_to_tell": 6}, "mean_difference": -20.9, "mean_absolute_difference_as_percent_of_the_mean_size": 19.2, "mean_absolute_difference_in_changes_between_members_as_percent_of_their_mean_size": null}, "LDA against r²SCAN+rVV10": {"on_each_member's_sign": {"agree": 4, "disagree": 0}, "on_each_pair's_order": {"agree": 0, "disagree": 0, "too_close_to_tell": 6}, "mean_difference": 15.3, "mean_absolute_difference_as_percent_of_the_mean_size": 14.0, "mean_absolute_difference_in_changes_between_members_as_percent_of_their_mean_size": null}}}, {"quantity": "the step's dipole, in debye for each period", "methods_and_checks": ["Single points in VASP on PBEsol's structures, each stretched to the method's own bulk lattice, at 0 K and with no reconstruction. The slabs are about 18 Å thick, with 0.3 eV of smearing. The method missed our check against 13 measured step energies: r²SCAN+rVV10 was within 20% on Cu, Ag, Pt and Pb, but far off on TiN(111) and Nb(110). Its dipoles were 28% and 76% under two measured ones."], "members": [{"member": "5.2 Å, on (301)", "PBEsol": 0.176, "RPBE": 0.173, "LDA": 0.166}, {"member": "6.9 Å, on (401)", "r²SCAN+rVV10": 0.235, "PBEsol": 0.178, "RPBE": 0.173}, {"member": "8.7 Å, on (501)", "r²SCAN+rVV10": 0.244, "PBEsol": 0.181, "RPBE": 0.174}, {"member": "12.1 Å, on (701)", "PBEsol": 0.183, "RPBE": 0.176}]}]}